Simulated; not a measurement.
{"formula": "La3Ni", "space_group": "Pnma", "property": "phonon spectrum", "method": {"name": "harmonic phonons by finite displacements in r²SCAN", "program": "The DFT code for the forces and phonopy 4.13 for the interpolation, with our own scripts for the force constants and sums", "known_error": "In our tests on crystals that r²SCAN makes magnetic metals, the highest optical frequency at Γ, without any longitudinal shift, was typically 4% from the measured one and at worst 19% (12 crystals), but it gave a stable ferromagnet (hcp Co) a large imaginary mode in two programs."}, "notes": ["The force constants are from frozen waves at 8 distinct wavevectors, on a superlattice that is at least 13 Å across. The softest waves were calculated again with more k-points.", "The electrons are smeared by 0.15 eV, which weakens any anomaly that comes from the Fermi surface.", "The sums over the modes are given whether or not the crystal survives to each temperature, and leave out anharmonicity, thermal expansion, the electrons' part and the spins' part.", "The k-points can move a metal's low modes far: in our tests a denser mesh raised one by half in one metal, and made a large imaginary one real in another.", "The spectrum is that of this magnetic state, and weak moments that the real metal lacks could hide an instability.", "An instability that the Fermi surface causes between the calculated wavevectors could be missed, as could a weak one to a uniform strain.", "The Debye temperature is that of a Debye spectrum with the same mean frequency, and can lie far from the usual one, which rests on the sound waves.", "The dispersion's lines are in the reciprocal axes of the conventional cell, and run from Γ up to the wave that doubles the primitive cell. A point with * is interpolated, which is least sure for the lowest branches, and can make a real mode imaginary.", "Wavevectors q are in the reciprocal axes of the conventional cell."], "caution": "Some of these results are doubtful; see the notes after them.", "values": {"has_imaginary_modes": false, "highest_frequency_cm-1": 134, "optical_frequencies_at_gamma_cm-1": [31, 32, 34, 34, 38, 38, 44, 47, 50, 52, 56, 56, 64, 66, 66, 68, 69, 69, 70, 71, 72, 74, 76, 78, 81, 82, 83, 85, 87, 88, 89, 90, 90, 94, 96, 98, 102, 105, 107, 108, 108, 120, 120, 130, 134], "frequencies_at_zone_boundary_cm-1": {"q = (0, 1/2, 0)": [20, 20, 21, 21, 34, 34, 41, 41, 44, 44, 46, 46, 52, 52, 54, 54, 61, 61, 63, 63, 70, 70, 73, 73, 78, 78, 78, 78, 84, 84, 84, 84, 86, 86, 94, 94, 97, 97, 100, 100, 105, 105, 108, 108, 120, 120, 133, 133], "q = (0, 1/2, 1/2)": [25, 25, 32, 32, 35, 35, 42, 42, 48, 48, 50, 50, 53, 53, 54, 54, 61, 61, 66, 66, 67, 67, 74, 74, 76, 76, 77, 77, 80, 80, 83, 83, 93, 93, 94, 94, 100, 100, 101, 101, 106, 106, 110, 110, 123, 123, 130, 130], "q = (0, 0, 1/2)": [28, 28, 31, 31, 39, 39, 42, 42, 46, 46, 46, 46, 50, 50, 56, 56, 64, 64, 67, 67, 67, 67, 72, 72, 74, 74, 75, 75, 87, 87, 88, 88, 94, 94, 95, 95, 95, 95, 98, 98, 107, 107, 109, 109, 123, 123, 130, 130], "q = (1/2, 0, 0)": [28, 28, 30, 30, 34, 34, 45, 45, 50, 50, 51, 51, 52, 52, 55, 55, 61, 61, 65, 65, 66, 66, 71, 71, 72, 72, 77, 77, 81, 81, 83, 83, 85, 85, 94, 94, 95, 95, 98, 98, 98, 98, 112, 112, 123, 123, 127, 127], "q = (1/2, 0, 1/2)": [34, 34, 36, 36, 39, 39, 41, 41, 48, 48, 50, 50, 56, 56, 56, 56, 56, 56, 64, 64, 69, 69, 70, 70, 78, 78, 83, 83, 84, 84, 89, 89, 91, 91, 92, 92, 92, 92, 98, 98, 105, 105, 105, 105, 124, 124, 126, 126], "q = (1/2, 1/2, 0)": [35, 35, 35, 35, 39, 39, 39, 39, 45, 45, 45, 45, 56, 56, 56, 56, 63, 63, 63, 63, 68, 68, 68, 68, 77, 77, 77, 77, 82, 82, 82, 82, 88, 88, 88, 88, 93, 93, 93, 93, 109, 109, 109, 109, 125, 125, 125, 125], "q = (1/2, 1/2, 1/2)": [37, 37, 37, 37, 42, 42, 42, 42, 49, 49, 49, 49, 55, 55, 55, 55, 58, 58, 58, 58, 70, 70, 70, 70, 79, 79, 79, 79, 86, 86, 86, 86, 91, 91, 91, 91, 95, 95, 95, 95, 107, 107, 107, 107, 125, 125, 125, 125]}, "dispersion_cm-1": {"(ζ, 0, 0)": {"ζ = 0": [0, 0, 0, 31, 32, 34, 34, 38, 38, 44, 47, 50, 52, 56, 56, 65, 66, 66, 68, 69, 69, 70, 71, 72, 74, 76, 78, 81, 82, 83, 85, 87, 88, 89, 90, 91, 94, 96, 98, 102, 105, 107, 108, 108, 120, 120, 130, 134], "ζ = 1/4*": [13, 16, 29, 30, 33, 35, 40, 42, 43, 48, 48, 49, 53, 55, 56, 58, 61, 63, 64, 66, 69, 69, 72, 72, 74, 78, 78, 80, 80, 83, 84, 84, 86, 90, 90, 94, 95, 95, 97, 98, 102, 105, 106, 113, 120, 123, 127, 132], "ζ = 1/2": [28, 28, 30, 30, 34, 34, 45, 45, 50, 50, 51, 51, 52, 52, 55, 55, 61, 61, 65, 65, 66, 66, 71, 71, 72, 72, 77, 77, 81, 81, 83, 83, 85, 85, 94, 94, 95, 95, 98, 98, 98, 98, 112, 112, 123, 123, 127, 127]}, "(0, ζ, 0)": {"ζ = 0": [0, 0, 0, 31, 32, 34, 34, 38, 38, 44, 47, 50, 52, 56, 56, 65, 66, 66, 68, 69, 69, 70, 71, 72, 74, 76, 78, 81, 82, 83, 85, 87, 88, 89, 90, 91, 94, 96, 98, 102, 105, 107, 108, 108, 120, 120, 130, 134], "ζ = 1/4*": [9, 11, 19, 29, 32, 33, 36, 37, 42, 44, 48, 49, 51, 55, 56, 59, 61, 62, 66, 68, 68, 71, 73, 74, 75, 76, 78, 81, 82, 83, 85, 85, 87, 88, 92, 93, 95, 96, 99, 103, 104, 105, 107, 109, 120, 120, 131, 134], "ζ = 1/2": [20, 20, 21, 21, 34, 34, 41, 41, 44, 44, 46, 46, 52, 52, 54, 54, 61, 61, 63, 63, 70, 70, 73, 73, 78, 78, 78, 78, 84, 84, 84, 84, 86, 86, 94, 94, 97, 97, 100, 100, 105, 105, 108, 108, 120, 120, 133, 133]}, "(0, 0, ζ)": {"ζ = 0": [0, 0, 0, 31, 32, 34, 34, 38, 38, 44, 47, 50, 52, 56, 56, 65, 66, 66, 68, 69, 69, 70, 71, 72, 74, 76, 78, 81, 82, 83, 85, 87, 88, 89, 90, 91, 94, 96, 98, 102, 105, 107, 108, 108, 120, 120, 130, 134], "ζ = 1/4*": [13, 16, 32, 32, 37, 37, 38, 38, 38, 44, 45, 49, 51, 56, 56, 58, 64, 65, 65, 65, 66, 69, 73, 75, 76, 77, 79, 80, 81, 83, 87, 87, 90, 92, 92, 93, 94, 96, 98, 103, 106, 107, 107, 107, 121, 122, 130, 132], "ζ = 1/2": [28, 28, 31, 31, 39, 39, 42, 42, 46, 46, 46, 46, 50, 50, 56, 56, 64, 64, 67, 67, 67, 67, 72, 72, 74, 74, 75, 75, 87, 87, 88, 88, 94, 94, 95, 95, 95, 95, 98, 98, 107, 107, 109, 109, 123, 123, 130, 130]}}, "density_of_states": {"bin_width_cm-1": 10, "percent_of_modes": [0, 1, 3, 9, 11, 10, 12, 11, 12, 13, 9, 1, 7, 2]}, "mean_frequency_cm-1": 74, "mean_frequency_by_element_cm-1": {"La": 68, "Ni": 89}, "debye_temperature_of_the_mean_frequency_K": 141, "widest_gap_cm-1": 6, "branch_groups": [{"branches": 44, "range_cm-1": [0, 113], "kinetic_energy_percent": {"La": 80, "Ni": 20}}, {"branches": 4, "range_cm-1": [119, 134], "kinetic_energy_percent": {"Ni": 82, "La": 18}}], "zero_point_energy_meV_per_atom": 13.7, "vibrational_free_energy_meV_per_atom": {"50 K": 11, "100 K": 1, "200 K": -36, "298 K": -86, "600 K": -282, "1000 K": -602}, "vibrational_entropy_J_per_K_mol_atoms": {"50 K": 12.8, "100 K": 26.9, "200 K": 43.2, "298 K": 53.0, "600 K": 70.3, "1000 K": 83.0}, "isochoric_heat_capacity_J_per_K_mol_atoms": {"50 K": 17.2, "100 K": 22.5, "200 K": 24.3, "298 K": 24.6, "600 K": 24.9, "1000 K": 24.9}, "isochoric_specific_heat_at_298_K_J_per_g_K": 0.207, "mean_on_site_force_constant_N_per_m": {"La": 44, "Ni": 30}, "rms_displacement_along_one_axis_at_298_K_Å": {"La": 0.145, "Ni": 0.165}, "rms_displacement_along_one_axis_at_0_K_Å": {"La": 0.046, "Ni": 0.061}, "rms_displacement_by_axis_at_298_K_Å": {"La": {"a": 0.139, "b": 0.148, "c": 0.147}, "Ni": {"a": 0.127, "b": 0.189, "c": 0.173}}}, "structure": {"cell": {"a": 7.104, "b": 10.273, "c": 6.686}, "sites": [["La", "4c", 0.0429, 0.25, 0.1433], ["La", "8d", 0.1615, 0.0695, 0.6754], ["Ni", "4c", 0.379, 0.25, 0.9331]], "relaxed_in": "r²SCAN", "starting_structure": "a calculated one from the Materials Project"}, "ground_state": {"method": "r²SCAN", "program": "dft", "energy_above_hull_meV_per_atom": 0, "magnetic_order": "ferromagnetic", "kind_of_order_is_decided_in_this_method": false}, "notes_on_the_results": {"notes": ["Those differ slightly, which adds to the error of any difference between the runs, and can by itself fail a check.", "The zone's boundary is listed only where a wave doubles the cell. The softest mode there has 90% of its kinetic energy on La and 10% on Ni, and moves the atoms mostly along a. La moves furthest.", "The forces are those of its calculated ferromagnetic order at 0 K.", "The remaining notes are on the crystal's structure and ground state.", "The magnetic order is undecided, since the lowest states are too close to rank with confidence. DFT often gives a metal weak moments that the real one lacks, so this one's may not be real."]}, "run_times": {"this_property": ["r²SCAN single point, 16 runs (16 atoms, spin-polarised): from 3.5 min to 24 min (both of those: 192 k-points) on 16 vCPUs, summing to 3.9 h.", "r²SCAN single point, 45 runs (32 atoms, 96 k-points, spin-polarised): 22 to 78 min each on 16 vCPUs, summing to 30 h.", "r²SCAN single point, 6 runs (32 atoms, 256 k-points, spin-polarised): 45 to 68 min each on 32 vCPUs (Intel Xeon), summing to 5.8 h.", "phonopy, phonon spectrum and thermal properties from given force constants (16 atoms): 1 s on 4 vCPUs (Intel Xeon).", "phonopy, phonon density of states from given force constants (16 atoms): 1 s on 4 vCPUs (Intel Xeon).", "phonopy, phonon dispersion from given force constants (16 atoms): 2 s on 4 vCPUs (Intel Xeon).", "Together these used 732 vCPU-hours."]}}